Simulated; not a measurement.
{"formula": "YRh6Sb4", "space_group": "P-6m2", "property": "electric field gradients and quadrupole couplings", "method": {"name": "r²SCAN", "program": "dft", "known_error": "In our tests on 74 crystals, 83 quadrupole couplings of various elements lay typically 10% from the measured ones, and within 25% four times in five, though small ones can be far off."}, "notes": ["The gradients are for atoms at rest. Vzz is the tensor's principal value of largest size. A coupling is the size of eQVzz/h, for the isotope's tabulated quadrupole moment Q (Stone, IAEA, INDC(NDS)-0833, 2021). A site's number counts its element's sites in the structure's order.", "Spin–orbit coupling is left out, which can move the gradients at and beside Sb. In our tests it moved some heavy elements' by next to nothing, and Bi's in Bi₂Se₃ by over half."], "caution": "Some of these results are doubtful; see the notes after them.", "values": {"sites": {"Y": {"Vzz_1e21_V_per_m2": -3.24, "asymmetry": 0.0}, "Rh1": {"Vzz_1e21_V_per_m2": -1.15, "asymmetry": 0.17}, "Rh2": {"Vzz_1e21_V_per_m2": 1.64, "asymmetry": 0.67}, "Sb1": {"Vzz_1e21_V_per_m2": -3.65, "asymmetry": 0.0, "Vzz_axis": "along c", "isotope": "121Sb", "quadrupole_coupling_size_MHz": 47.9, "highest_NQR_line_MHz": 14.4}, "Sb2": {"Vzz_1e21_V_per_m2": 11.0, "asymmetry": 0.94, "Vzz_axis": "at right angles to c", "isotope": "121Sb", "quadrupole_coupling_size_MHz": 144, "highest_NQR_line_MHz": 38.5}}}, "structure": {"cell": {"a": 7.591, "c": 3.982}, "sites": [["Y", "1a", 0, 0, 0], ["Rh", "3j", 0.5346, 0.4654, 0], ["Rh", "3k", 0.1986, 0.8014, 0.5], ["Sb", "1c", "1/3", "2/3", 0], ["Sb", "3k", 0.8098, 0.1902, 0.5]], "relaxed_in": "r²SCAN", "starting_structure": "a calculated one, made by putting other elements into a structure from the Materials Project or the Crystallography Open Database and relaxing it with the learned potential PET-OMat"}, "ground_state": {"method": "r²SCAN", "program": "dft", "energy_above_hull_meV_per_atom": 0, "magnetic_order": "none"}, "notes_on_the_results": {"notes": ["By Löwdin's projections, Sb1's p orbital along the axis of Vzz holds 1.12 electrons, and the two across it 1.08 each on average; Sb2's p orbital along the axis of Vzz holds 1.06 electrons, and the two across it 1.15 each on average. These counts move charge from anions to cations, so they compare only between sites with like neighbours, and to about 0.03 electron. In our tests an imbalance of under 0.2 electron followed the gradient poorly.", "At Y, Rh1 and Rh2, a coarser mesh of k-points may change the gradient by up to a quarter, or by 0.04 × 10²¹ V/m² where it is small.", "Where the asymmetry is near 1, Vzz's sign and axis say little."]}, "run_times": {"this_property": ["r²SCAN single point with electric field gradients (11 atoms, 1,296 k-points): 14 s on 16 vCPUs (AMD EPYC).", "r²SCAN single point with electric field gradients (11 atoms, 637 k-points): 39 s on 4 vCPUs (AMD EPYC).", "r²SCAN single point (11 atoms, 637 k-points): 45 s on 4 vCPUs (AMD EPYC).", "Together these used 9.3 vCPU-minutes."]}}